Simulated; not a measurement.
{"formula": "LiYbO2", "space_group": "I4_1/amd", "property": "barrier to an ion's migration", "of": {"ion": "Li", "charge": 1, "mechanism": "interstitial", "path": "the easiest"}, "method": {"name": "r²SCAN in a supercell, on paths from nudged elastic bands in the learned potential PET-OMat", "program": "The DFT code, with UPET 0.3.1 and ASE 3.30 for the paths", "known_error": "For insulators' own interstitials we have compared only four barriers with measurements, and plain r²SCAN was 0.2 to 0.4 eV too low for F in three fluorites, and 0.06 for Ag in AgBr; none of those tests was on a magnet."}, "notes": ["The barrier is the least energy, above the lowest form of one isolated interstitial, at which the hops that were found join into an endless path. The energy to make the interstitial, its binding to other defects, and zero-point motion are left out.", "The supercell has 128 atoms and repeats every 12.4 Å, with the crystal's lattice held. The interstitial is made by adding Li⁺, against a uniform background charge, so no polaron goes with it.", "The potential's own figures, the hops' lengths and the size corrections come from structures that the learned potential PET-OMat relaxed and DFT didn't. The potential was trained on PBE, and has no notion of charge.", "Each energy has its own size correction, for the strain between the defect and its periodic copies, which the potential finds in a cell of 256 atoms. The nearest copies lie hardly farther off in the larger cell, so it shows only part of the strain.", "The search follows a limited number of forms and hops, and can miss a lower path.", "Fixed settings of the search for hops, unless a run says otherwise: BFGS relaxes the defect's forms to 0.015 eV/Å or for 150 steps, whichever comes first. Each hop is first relaxed halfway along, in up to 5 of the roomiest ways past the atoms in between. Only hops that may bear on a barrier, and a few more, get a band, by one of those ways. Another way gets one only if its middle lies below that band's top, so a lower way can be missed. A band starts with 5 to 9 images between its ends, and has springs of 1 eV/Å² and the improved tangent. FIRE moves it to 0.3 eV/Å or for 25 steps, and then, with its top image climbing and looser limits for the others, to 0.04 eV/Å or for 80 steps. A band that passes a resting place is split there. A top image that hasn't settled is then moved on its own, by BFGS. A hop is given up if its ends relax to other places, if over 0.12 eV/Å is left on its top image, or if an atom jumps over 2.2 Å between images. In a larger cell BFGS relaxes each form and saddle to 0.01 eV/Å or for 110 steps, with a saddle kept from moving along its unstable mode, or along its band if none is found. It counts as lost there if its fastest atom's distance to one of its 4 nearest neighbours changes by over 0.3 Å. Any band still running 120 minutes into the search is stopped, and so is any relaxation at 180 minutes.", "Fixed settings of the denser bands in PET-OMat: up to 12 hops that still have no saddle, and may decide the easiest path or the barrier that was asked for, get such bands from two starts, and keep the lower. Those have 7 to 35 images between their ends, whatever number the run has set, and springs of 5 eV/Å². FIRE moves them whole for up to 250 steps, and only then do their top images climb, by BFGS. They are given up 220 minutes into the search, and in this potential the search's other two limits on time are 180 minutes longer than usual.", "Fixed settings of DFT's correction of a hop: it takes up to 10 quasi-Newton steps, which start from the potential's force constants and move no atom over 0.2 Å. They end once the next is predicted to change the energy by under 0.02 eV, or 0.06 after the last that is allowed, and that change is added. A saddle whose first forces reach 0.15 eV/Å (rms) is also tested by a step off it, if any step is left.", "The values leave out spin–orbit coupling.", "The remaining notes are on the crystal's structure and ground state.", "A real form can lie above another if it is made at high pressure or temperature. DFT can also misrank two forms, as r²SCAN puts rutile above anatase, and hcp Co above bcc.", "r²SCAN binds trivalent Yb too weakly, by about 0.6 eV for each Yb atom beyond its usual error, and divalent YbCl₂ by 0.4, in our tests against measurement. It also puts Yb's filled 4f levels too high, which narrows the gap of a compound of divalent Yb or closes it.", "The ground state's two gaps alone don't show whether spin–orbit coupling has inverted the bands.", "Beside the open 4f shell of trivalent Ce, Eu or Yb, the gap in r²SCAN usually opens at the 4f levels, and was 4 to 8 times too narrow in our tests on five oxides.", "With spin–orbit coupling a gap in r²SCAN is usually too narrow, unless the bands are inverted, so it needn't be nearer the real one than the gap without.", "r²SCAN can choose the wrong magnetic order, or give one to a crystal that really has none."], "caution": "Some of these results are doubtful; see the notes after them.", "structure": {"origin_choice": 2, "cell": {"a": 4.371, "c": 10.03}, "sites": [["Li", "4a", 0, 0.75, 0.125], ["Yb", "4b", 0, 0.25, 0.375], ["O", "8e", 0, 0.25, 0.1498]], "relaxed_in": "r²SCAN", "starting_structure": "a calculated one from the Materials Project"}, "values": {"barrier_eV": 0.21, "path_crosses_the_crystal": "in all three directions", "hops_calculated_in_DFT": [{"between": "two like interstitial sites", "atoms_move_by_Å": [2.02, 1.31], "saddle_above_the_lowest_form_eV": 0.21}], "neighbours_of_the_ion_that_moves_farthest": {"at_the_limiting_saddle": "4 O at 1.86 to 2.18 Å and 4 Yb at 2.75 to 3.03 Å", "nearest_other_atom_there": "Li at 2.02 Å", "nearest_O_there_had_they_not_moved": "1.87 to 2.39 Å"}, "size_correction_in_the_barrier_eV": -0.02, "by_the_learned_potential_alone": {"barrier_eV": 0.17, "energies_along_the_limiting_hop_without_size_correction_eV": [0.0, 0.06, 0.11, 0.06, 0.0, 0.08, 0.18, 0.09, 0.0], "limiting_hop_bows_by_Å": 0.2}}, "ground_state": {"method": "r²SCAN", "program": "dft", "energy_above_hull_meV_per_atom": 14, "magnetic_order": "ferromagnetic", "kind_of_order_is_decided_in_this_method": false}, "notes_on_the_results": {"notes": ["As the potential relaxes it, without DFT, the interstitial is at (0.00, 0.57, 0.02), with 4 O at 1.89 to 2.03 Å, 4 Yb at 2.80 Å, 1 Li at 2.06 Å and 1 more Li at 2.50 Å.", "As the potential relaxes it, the interstitial has equivalent places 0.7 Å apart, which the search counts as one. No saddle was sought for the step between them, so if the path needs that step, the barrier may be higher.", "In the potential, and before any correction for the cell's size, the limiting hop has a resting place on the way, 0.18 eV below the saddle.", "The supercell's net moment is 32.0 μB with the interstitial at rest, and 32.0 at the saddle. Each was started from one pattern of spins, and other states of the spins or orbitals, which weren't searched, could shift the barrier.", "On the potential's interstitial and saddle, r²SCAN found forces of 0.06 eV/Å (rms). Relaxing them in r²SCAN moved atoms by up to 0.08 Å. That took 1 step for the interstitial and 1 step for the saddle.", "Of 3 candidate hops, the potential has a finished band for 2. With no correction for the cell's size, it has the limiting hop's top at 0.18 eV. The lowest hop that this calculation left to the potential is one of 2.76 Å along a, with its top at 0.22 eV. Those with no finished band include one in which 2 atoms move, by 1.31 and 1.31 Å, whose roughly relaxed middle lies at 0.75 eV.", "The cells of the interstitial and the saddle may have ended in different states of their partly filled f shells, which would shift the barrier. PET-OMat takes no spins as input, and learned mostly from parallel ones. PET-OMat learned Yb at one fixed valence.", "In the supercell the potential has 0.18 eV for the saddle that limits its own easiest path, and on the same structures, with no atom moved, a second potential, MACE-MPA-0, has 0.27 eV.", "The remaining notes are on the crystal's structure and ground state.", "The crystal lies 14 meV per atom above another structure of this formula, one built by analogy with a form of LiDyO₂, in space group Pnma.", "The magnetic order is undecided, since no other order was obtained on this structure.", "A distortion to a lower symmetry strains the crystal by up to 0.3% and shifts atoms by up to 0.06 Å, which is averaged out in the structure that is given."]}, "run_times": {"this_property": ["The learned potential PET-OMat, relaxations and nudged elastic bands for an interstitial's hops, then single points of the smaller cell in MACE-MPA-0 (129 atoms, at least 2 paths, minima and saddles relaxed again with 257 atoms): 6.6 min on 16 vCPUs (AMD EPYC).", "The learned potential PET-OMat, finite-difference Hessian to precondition DFT's steps, 2 runs (129 atoms): 75 to 78 s each on 4 vCPUs (AMD EPYC).", "r²SCAN single point, 4 runs (129 atoms, 4 k-points, spin-polarised, charged cell): 94 s to 3.4 min each on 16 vCPUs (Intel Xeon), summing to 10 min.", "Together these used 4.7 vCPU-hours."]}}